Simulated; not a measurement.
{"formula": "RbInUBr6", "space_group": "P-31c", "property": "magnetic ground state among collinear orders", "method": {"name": "r²SCAN+U (U = 1 eV on uranium)", "program": "dft", "known_error": "On oxides and halides of Ce and uranium we have tested it on only two measured magnets, which are too few to give its error."}, "notes": ["The moments are spins alone, and a site's is that within a sphere whose radius is about 0.4 of its atom's shortest bond.", "The values with spin–orbit coupling rest on a further run, with no atom moved and the spins started along c. All the others leave it out. A small change in an actinide's spin doesn't show that the coupling matters little.", "The moments on uranium are the spins alone, without the orbital moment, which opposes the spin and is usually as large or larger. The real moments on uranium, and their order, may be quite different, or they may vanish.", "In our tests on UO₂, CeO₂ and CeF₃, the gap in r²SCAN+U was about 1 to 3 eV too narrow (against the measured gaps in Chen and Kaltsoyannis, J. Phys. Chem. C 126, 11426, 2022; Lukens et al., Chemical Science, 2023; and Itoh et al., Journal of Luminescence, 2009).", "With spin–orbit coupling a gap in r²SCAN+U is usually too narrow, so it needn't be nearer the real one than the gap without."], "caution": "Some of these results are doubtful; see the notes after them.", "structure": {"cell": {"a": 8.071, "c": 13.545}, "sites": [["Rb", "2b", 0, 0, 0], ["In", "2c", "1/3", "2/3", 0.25], ["U", "2d", "2/3", "1/3", 0.25], ["Br", "12i", 0.0442, 0.3901, 0.6309]], "relaxed_in": "r²SCAN+U (U = 1 eV on uranium)", "starting_structure": "a calculated one from the Alexandria database"}, "values": {"magnetic_order": "ferromagnetic", "kind_of_order_is_decided_in_this_method": false, "net_moment_μB_per_formula_unit": 2.0, "magnetisation_T": 0.061, "site_moments_μB": {"U": 1.98}, "with_spin_orbit": {"sizes_of_spin_moments_μB": {"U": 1.86}, "net_spin_moment_μB_per_formula_unit": 1.9}, "without_it_on_the_same_k_points": {"sizes_of_spin_moments_μB": {"U": 1.98}, "net_spin_moment_μB_per_formula_unit": 2.0}, "list_of_orders": [{"order": "spins opposed in 2/3 of the U–U pairs at 8.07 Å and 2/3 at 8.22 Å", "energy_meV_per_magnetic_atom": -0.1}, {"order": "spins opposed in 2/3 of the U–U pairs at 8.07 Å and 1/3 at 8.22 Å", "energy_meV_per_magnetic_atom": -0.1}, {"order": "spins opposed in 2/3 of the U–U pairs at 8.07 Å and half at 8.22 Å", "energy_meV_per_magnetic_atom": 0.0}, {"order": "parallel spins", "energy_meV_per_magnetic_atom": 0}]}, "ground_state": {"method": "r²SCAN+U", "program": "dft", "energy_above_hull_meV_per_atom": 65}, "notes_on_the_results": {"notes": ["By their coarse meshes of k-points, the list's energies can be several meV off.", "The magnetic order is undecided, since the lowest states are too close to rank with confidence. One of them has opposed spins and no net moment, and the values are for another. The spins lie 8.1 Å or more apart and hardly couple, so they would be paramagnetic at all but the lowest temperatures.", "This is the lowest state found from seven collinear starts. The list's distances and energies, per U, are from rougher runs with fewer k-points, on the structure relaxed from parallel spins. The differences below zero are too small for those runs to tell, and the lowest had no final run. In the rougher runs, an opposed order at −0.1 meV per U has a gap in r²SCAN+U that is 0.08 eV wider than parallel spins'. The list leaves out further states, from 0.0 up.", "The electrons with a U may settle in several states, and this is the lowest that a search found in this cell."]}}